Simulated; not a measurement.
{"property": "capture of carriers at a defect's level", "host": "α-quartz SiO₂", "formula": "SiO2", "space_group": "P3_221", "defect": "C on a site of Si next to N on a site of O", "symbol": "C_Si–N_O", "level": "(+2/+1)", "method": "Every value is calculated by DFT, and not measured, in our plane-wave PAW DFT code. Each is under its method's name: the screened hybrid HSE06; DD-r²SCAN, which is r²SCAN with a share of 1/ε∞ = 0.417 of unscreened exact exchange; the middle-range hybrid HISS; or plain r²SCAN, whose gap is too narrow. The cell has 144 sites, on r²SCAN's lattice, with one mean-value k-point and smooth cutoffs centred on 510 eV (HSE06 and HISS) and 540 eV (DD-r²SCAN and r²SCAN). Each charge's start came from a search of many sites, shapes and spins in r²SCAN and HSE06, on an earlier build. HSE06 relaxed those starts. To find two states that a downhill path joins, one charge's structure is then given the other charge and relaxed. Each method relaxed both states at those spins, and followed each along the line through the minima, with closed shells kept unpolarised. Lower electronic states were searched for at both minima's structures, and not at the other points. The points take a looser SCF tolerance than the default, which moved a test's energy by under 0.2 meV. Where the carrier leaves its orbital on the defect, the difference of the two curves is extended as a straight line. Levels have Kumagai and Oba's correction (Phys. Rev. B 89, 195205), and count from that method's own band edges. The ions beyond the cell are added, as a second vibration that a point charge displaces, to the relaxation energies, Huang–Rhys factors, light, barriers and cross-sections. Cross-sections follow Alkauskas, Yan and Van de Walle (Phys. Rev. B 90, 075202), on each method's anharmonic curves. All take HSE06's electron–phonon coupling with the bands within 26 meV of the edge, uncorrected for the cell's charge, and a point charge's Sommerfeld factor at HSE06's harmonic mean mass. That analysis is by our own code. There is no spin–orbit coupling, dispersion term, vibrational entropy or narrowing of the gap by vibrations.", "lab_check": {"result": "This kind missed most of the marks that were set before it was compared with measurements. Only its levels passed. The figures are HSE06's, mostly for Si, Ge and GaN, and no gate oxide or silicon nitride was checked.", "levels": "Passed in HSE06 and DD-r²SCAN, and missed in the other two. 55 of 57 were found, and missed by 0.13 eV on average (10% of the gap), and by up to 0.67. DD-r²SCAN's missed by 0.13, HISS's by 0.18 and r²SCAN's by 0.28. Differences within a host missed by 0.14 eV, which is 90% of their mean size, though those over 0.2 eV had the right sign in 93% of pairs. The only three in oxides (Ga₂O₃ and ZnO) were all about 0.4 eV too shallow (34 to 71% of their depth). HSE06's gaps of GaN and AlN are 8% too narrow, and the other hybrids' 5 to 16% too wide. Oxides' gaps may be further off.", "relaxation_energies": "Missed. 20 were too large by 0.17 eV on average (53% of the measured mean), as an offset and not a factor, and the other hybrids' were larger still. In GaN about 0.07 eV of that comes from how the measured ones are defined. Changes within a host were good to 28%, and those over 0.1 eV had the right sign in 96% of pairs. Ten phonon energies were 37% too low, largely as they leave out the ions beyond the cell.", "light": "Missed. All 16 energies were too low, by 0.45 eV on average (17%; DD-r²SCAN's missed by 12% and HISS's by 11%) and by up to 1.3 in ZnO, though changes over 0.2 eV within a host all had the right sign. Ten widths in GaN were within 11% on average, but their order was unreliable.", "cross_sections": "Missed badly. 30 of 44 got a value. The 16 that release under three times their relaxation energy were off by a median factor of 10, and by up to 10⁵. The other 14 were off by a median factor of about 6,000, and by up to 10¹⁰ or more, nearly all too low, as were all 7 at attractive centres.", "barriers": "Missed. The cross-sections' own had a value for only 11, which missed by 0.02 eV on average, or as much as their size. Of the 16 classical barriers on the curves, 8 were under 0.1 eV, and the rest were 0.12 to 2.3 eV. So a high barrier or a small cross-section here doesn't show that the real capture is slow."}, "known_error": "A random sample, of 69 levels of 25 defects, was repeated in HSE06 in a cell about twice as large, at one k-point. In gaps over 2 eV the levels moved by 0.3% of the gap on average, the relaxation energies by 1.5% of their mean and the barriers by 5% of theirs. In narrower gaps those were 1.3%, 7% and 27%, the last mostly in a few cases. Cross-sections typically moved under twofold, but at worst by over 10⁵ (in Ge). By the later, fuller set of those repeats, about one in nine distances between the minima, and one in seven Huang–Rhys factors, moved by 10% or more. Searching 26 crossings in all coordinates changed their barriers by about 20% of their mean, and lowered 5 by over 0.1 eV. In a small cell, VASP's HSE06 repeated 172 sums of the two relaxation energies to 0.3% of their mean in the wider gaps, and to 0.5% in the narrower. In one more it ended in another electronic state, and was 55% higher. A barrier that rests on an extended curve is rough. Searching 61 defects again, with three times the random moves, found a lower state at 7 of their 183 stable charges (4%).", "definitions": "Q is the mass-weighted distance along the straight line from the higher charge's minimum (x = 0) to the lower's (x = 1). A charge's relaxation energy is its energy at the other's structure above its own minimum. Its phonon energy is from the cell's curvature along Q about that minimum, and its Huang–Rhys factor counts the phonons in its relaxation. A barrier on the curves is the least classical energy at which the two states meet, with the carrier at its band's edge. Tunnelling or a crossing off the line can make a real activation energy far lower, and a repulsive centre's field adds to it. Marcus's is (released − λ)²/4λ, for the mean relaxation energy λ, where the two are within twofold. A capture is inverted if it releases more than the final charge's relaxation energy. Light's energies are vertical ones, between the level and that band's edge. They're given where they lie in the gap and both charges keep the carrier on the defect, and don't show that it glows. A width is at half height, for a Gaussian. It takes one vibration along the line for all those in the cell, and so is narrower than they would give wherever soft and stiff ones both take part. A cross-section is for direct capture by many phonons alone, into one final structure, and is the coefficient over √(3kT/m), with the density-of-states mass. It leaves out capture through excited or hydrogen-like states, other vibrations, Auger capture and light, so a real one can be far larger. The carrier is taken to be in its band, though many oxides trap holes by themselves. A host's atom between the sites, with an empty site beside it, has sometimes just swung aside by about 1 Å, with its bonds whole. A small v is a vacancy.", "notes_with_values_in_HSE06_unless_they_name_another_method": ["Some of these results are doubtful; see the notes after them."], "band_gap_eV": {"HSE06": 7.82, "DD-r²SCAN": 10.58, "HISS": 8.97, "r²SCAN": 6.61}, "level_above_valence_band_eV": {"HSE06": 0.7, "DD-r²SCAN": 2.29, "HISS": 1.24, "r²SCAN": -0.08}, "distance_between_the_minima_u½Å": {"HSE06": 5.25, "DD-r²SCAN": 5.46, "HISS": 5.29, "r²SCAN": 5.22}, "longest_move_of_an_atom_Å": {"HSE06": 0.54, "DD-r²SCAN": 0.56, "HISS": 0.54, "r²SCAN": 0.56}, "part_of_each_relaxation_energy_from_ions_beyond_the_cell_eV": 0.33, "states": [{"charge": 2, "net_spin_μB": 1, "structure_in_HSE06": "One C lies 0.65 Å from a 4-fold site of Si, with 2 O at 1.23 to 1.25 Å and 1 N at 1.45 Å. One N lies 0.84 Å from a 2-fold site of O, with 1 O at 1.30 Å, 1 C at 1.45 Å and 1 Si at 2.05 Å. Those two atoms are 1.45 Å apart.", "relaxation_is_a_rough_one_from_an_extended_curve_in": "HSE06 and r²SCAN", "relaxation_energy_eV": {"HSE06": 1.71, "DD-r²SCAN": 1.95, "HISS": 1.88, "r²SCAN": 1.46}, "phonon_energy_meV": {"HSE06": 21, "DD-r²SCAN": 21, "HISS": 21, "r²SCAN": 20}, "Huang_Rhys_factor": {"HSE06": 69.0, "DD-r²SCAN": 81.0, "HISS": 76.0, "r²SCAN": 58.0}}, {"charge": 1, "net_spin_μB": 0, "structure_in_HSE06": "One O lies between the sites, with 1 N at 1.38 Å and 1 Si at 1.69 Å. One C lies 0.52 Å from a 4-fold site of Si, with 2 O at 1.27 to 1.28 Å and 1 N at 1.33 Å. One N lies 0.87 Å from a 2-fold site of O, with 1 C at 1.33 Å, 1 O at 1.38 Å and 1 Si at 1.88 Å. A 2-fold site of O is empty, 1.31 Å from the O, 2.04 Å from the C and 1.87 Å from the N.", "relaxation_energy_eV": {"HSE06": 2.13, "DD-r²SCAN": 2.31, "HISS": 2.24, "r²SCAN": 2.03}, "phonon_energy_meV": {"HSE06": 31, "DD-r²SCAN": 31, "HISS": 31, "r²SCAN": 30}, "Huang_Rhys_factor": {"HSE06": 61.0, "DD-r²SCAN": 66.0, "HISS": 63.0, "r²SCAN": 60.0}}], "electron_capture": {"reaction": "C_Si–N_O(+2) + e⁻ → C_Si–N_O(+1)", "centre": "attractive", "energy_released_eV": {"HSE06": 7.13, "DD-r²SCAN": 8.29, "HISS": 7.73, "r²SCAN": 6.69}, "barrier_on_the_curves_eV": {"HSE06": "not found, as the level stops moving", "DD-r²SCAN": "not found, as the level stops moving", "HISS": "not found, as the level stops moving", "r²SCAN": "not found, as the level stops moving"}, "Marcus's_barrier_eV": {"HSE06": "over 2.5", "DD-r²SCAN": "over 2.5", "HISS": "over 2.5", "r²SCAN": "over 2.5"}, "emitted_light_eV": {"HSE06": 4.99, "DD-r²SCAN": 5.98, "HISS": 5.49, "r²SCAN": 4.65}, "its_width_at_0_K_eV": {"HSE06": 0.58, "DD-r²SCAN": 0.59, "HISS": 0.59, "r²SCAN": 0.58}, "absorbed_light_that_frees_the_carrier_eV": {"DD-r²SCAN": 10.24}, "no_cross_section": "The curves give none."}, "hole_capture": {"reaction": "C_Si–N_O(+1) + h⁺ → C_Si–N_O(+2)", "centre": "repulsive", "energy_released_eV": {"HSE06": 0.7, "DD-r²SCAN": 2.29, "HISS": 1.24, "r²SCAN": -0.08}, "barrier_on_the_curves_eV": {"DD-r²SCAN": 0.02, "HISS": 0.07}, "Marcus's_barrier_eV": {"HSE06": 0.19, "DD-r²SCAN": 0.0, "HISS": 0.08, "r²SCAN": 0.48}, "emitted_light_eV": {"DD-r²SCAN": 0.34}, "absorbed_light_that_frees_the_carrier_eV": {"HSE06": 2.83, "DD-r²SCAN": 4.6, "HISS": 3.48, "r²SCAN": 1.96}, "no_cross_section": "No usable electron–phonon coupling was obtained."}, "agreement_between_methods": {"the_level_lies": {"in the gap's lower half": "HSE06, DD-r²SCAN and HISS", "outside the gap": "r²SCAN"}, "the_electron's_capture_is": {"inverted": "HSE06, DD-r²SCAN, HISS and r²SCAN"}, "the_hole's_capture_is": {"not inverted": "HSE06, HISS and r²SCAN", "inverted": "DD-r²SCAN"}, "range_of_λ_among_the_hybrids_as_percent_of_its_mean": 10}, "atoms_in_HSE06": {"orbital_that_takes_the_carrier": "By Löwdin's projections at x = 0.4 and one k-point, which can make like atoms differ, it has 49% on N1 (mostly p) and 30% on O3 (mostly p), and 0% on the half of the atoms that is furthest from the defect.", "bonds_and_near_distances_that_change_most_Å_from_+2_to_+1": ["Si1–N1 2.049 → 1.879", "C1–N1 1.447 → 1.335", "O3–N1 1.303 → 1.382", "Si3–O3 1.761 → 1.688", "Si4–O1 1.769 → 1.697", "Si2–O2 1.745 → 1.687"], "columns": "atom | place at x = 0, in Å from the defect's middle | move to x = 1, in Å | moments at x = 0 and 1, in μB | Bader charges likewise", "nearest_atoms": ["C1 | 0.59 -0.41 -0.06 | -0.20 -0.05 0.01 | 0.03 0.00 | 2.20 2.19", "N1 | -0.59 0.41 0.06 | -0.08 -0.06 -0.07 | 0.54 0.00 | -0.38 -0.90", "O1 | 1.49 -0.28 0.78 | -0.34 -0.34 0.18 | 0.01 0.00 | -1.38 -1.43", "O2 | 0.48 -1.21 -1.01 | 0.07 0.12 -0.14 | 0.03 0.00 | -1.36 -1.42", "O3 | -1.05 -0.01 1.21 | 0.00 0.54 0.10 | 0.32 0.00 | -0.79 -0.97", "Si1 | -1.43 1.59 -1.39 | 0.08 -0.13 0.03 | 0.01 0.00 | 3.29 3.31", "Si2 | 1.34 -2.59 -1.66 | -0.03 0.09 -0.03 | 0.00 0.00 | 3.34 3.34", "Si3 | -2.60 -0.21 2.02 | 0.15 0.11 -0.01 | 0.02 0.00 | 3.34 3.33", "Si4 | 2.58 -0.59 2.13 | -0.17 -0.04 -0.03 | 0.00 0.00 | 3.35 3.35", "O4 | -0.42 2.40 2.76 | 0.07 0.10 0.21 | 0.00 0.00 | -1.67 -1.67"]}, "curves_in_HSE06": {"columns": "x | Q in u½Å | the cell's energy in eV above its own minimum, of C_Si–N_O(+2) | of C_Si–N_O(+1). Brackets mark a point that the curve leaves out, as one charge's electrons are changing their state there or before it, and a dash one that wasn't obtained.", "points": ["-1.04 | -5.45 | 2.616 | 5.507", "-0.81 | -4.23 | 1.430 | 4.261", "-0.58 | -3.02 | 0.648 | 3.343", "-0.33 | -1.75 | 0.189 | 2.620", "0.00 | 0.00 | 0.000 | 1.801", "0.20 | 1.05 | 0.051 | 1.323", "0.40 | 2.10 | 0.199 | 0.850", "0.60 | 3.15 | 0.452 | 0.425", "0.80 | 4.20 | 0.830 | 0.117", "1.00 | 5.25 | (1.299) | 0.000", "1.22 | 6.42 | (1.747) | 0.169", "1.42 | 7.44 | – | 0.612", "1.62 | 8.52 | – | 1.403", "1.84 | 9.66 | – | 2.595"]}, "host_crystal": {"primitive_cell_Å": ["4.9192 0.0000 0.0000", "-2.4596 4.2602 0.0000", "0.0000 0.0000 5.4160"], "supercell_matrix": [[-2, 1, 0], [-2, -3, 0], [2, 1, 2]], "nearest_image_Å": 13, "means_over_directions_in_r²SCAN": {"optical_permittivity": 2.4, "static_permittivity": 4.5, "mean_longitudinal_optical_phonon_meV": 124}, "masses_of_one_band_and_valley_in_HSE06": {"electron": {"density_of_states": 0.49, "harmonic_mean": 0.49}, "hole": {"density_of_states": 4.2, "harmonic_mean": 3.0}}}, "notes_on_the_results": {"notes_with_values_in_HSE06_unless_they_name_another_method": ["This C_Si–N_O(+2) lies 0.20 eV above the lowest that was found at that charge, and so is metastable. The level between the two charges' lowest states is at 0.90 eV from the valence band's edge.", "In HSE06, DD-r²SCAN, HISS and r²SCAN the level stops moving along the line before it reaches the conduction band. An excited state, which an extended curve may follow, or other motions could still take it there, so this doesn't show that electrons are captured slowly.", "In r²SCAN the level lies outside the gap, so one of the two charges would give up its carrier to a band.", "A level that involves a strongly relaxed state can depend on the cell. "]}, "run_times": ["HSE06 relaxation and search for lower electronic states in our DFT code, 4 runs (144 atoms): 19 to 28 s each on one H100.", "HSE06 in our DFT code: both charges' relaxations, the points of both curves, and the searches for lower electronic states (144 atoms): 120 s on one H100.", "HSE06 relaxation of the perfect supercell, and band edges in the primitive cell, in our DFT code (144 atoms): 15 s on one H200.", "HSE06 electron–phonon couplings with the band edges in our DFT code (144 atoms): 123 s on one H100.", "DD-r²SCAN in our DFT code: both charges' relaxations, the points of both curves, and the searches for lower electronic states (144 atoms): 172 s on one H100.", "DD-r²SCAN relaxation of the perfect supercell, and band edges in the primitive cell, in our DFT code (144 atoms): 14 s on one H200.", "HISS in our DFT code: both charges' relaxations, the points of both curves, and the searches for lower electronic states (144 atoms): 185 s on one H100.", "HISS relaxation of the perfect supercell, and band edges in the primitive cell, in our DFT code (144 atoms): 24 s on one H200.", "r²SCAN in our DFT code: both charges' relaxations, the points of both curves, and the searches for lower electronic states (144 atoms): 577 s on 32 vCPUs (AMD EPYC 9755).", "r²SCAN relaxation of the perfect supercell, and band edges in the primitive cell, in our DFT code (144 atoms): 10 s on 32 vCPUs (AMD EPYC)."]}